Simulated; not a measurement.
{"formula": "Ca2Sn2S5", "space_group": "Cmc2_1", "property": "surface energy and band edges", "of": {"face": "(0 1 0)", "termination": "S, with Sn at 0.45 Å and S at 1.11 Å beneath it as cut"}, "method": {"name": "r²SCAN+rVV10 on a slab", "program": "dft"}, "notes": ["The cut breaks 4.3 Ca–S (2.80 Å) and 4.3 Sn–S (2.58 Å) bonds per nm², for the two new faces together.", "The slab is bare and stoichiometric. A learned potential (PET-OMat) chose its cut and starting positions, from which r²SCAN+rVV10 relaxed it, with its middle held.", "The values leave out spin–orbit coupling.", "The remaining notes are on the crystal's structure and ground state.", "The gap in r²SCAN+rVV10 is typically 20 to 30% too narrow, by our tests."], "caution": "Some of these results are doubtful; see the notes after them.", "structure": {"cell": {"a": 3.849, "b": 19.276, "c": 12.199}, "sites": [["Ca", "4a", 0, 0.1315, 0], ["Ca", "4a", 0, 0.1472, 0.3305], ["Sn", "4a", 0, 0.2021, 0.6144], ["Sn", "4a", 0, 0.4741, 0.2545], ["S", "4a", 0, 0.0064, 0.6316], ["S", "4a", 0, 0.2749, 0.9646], ["S", "4a", 0, 0.3326, 0.6599], ["S", "4a", 0, 0.3604, 0.3294], ["S", "4a", 0, 0.4493, 0.9035]], "relaxed_in": "r²SCAN+rVV10", "starting_structure": "a calculated one from the Open Quantum Materials Database", "slab": {"atoms": 36, "thickness_A": 19.3, "surface_cell": {"a": 3.85, "b": 12.2, "gamma": 90.0}}}, "values": {"surface_energy_J_per_m2": null, "ionisation_energy_eV": null, "electron_affinity_eV": null}, "ground_state": {"method": "r²SCAN+rVV10", "program": "dft", "energy_above_hull_meV_per_atom": 108, "magnetic_order": "none"}, "notes_on_the_results": {"notes": ["More than 3.5 Å below the face, neighbouring atoms move 1.3 Å against each other as the slab relaxes, so it may no longer be a piece of this crystal. So its figures are unreliable, and none is given as a value."], "on_the_method": {"known_error": "None applies, since it gives no value."}}, "run_times": {"this_property": ["The learned potential PET-OMat, first guess at the structure, which DFT may not use (18 atoms): 9 s on 4 vCPUs (AMD EPYC).", "The learned potential PET-OMat, screening and relaxations of candidate slabs, 5 runs (at most 128 atoms): from 43 s (1 face) to 5.4 min (14 faces) on 16 vCPUs, summing to 15 min.", "r²SCAN+rVV10 relaxation in a fixed cell, 7 runs (cell with vacuum): from 23 s (36 atoms, 10 k-points, 6 steps) to 3.6 min (54 atoms, 20 k-points, 6 steps) on 16 vCPUs, summing to 12 min.", "r²SCAN+rVV10 single point, 24 runs: from 9 s (18 atoms, 52 k-points) to 12 min (108 atoms, 32 k-points, cell with vacuum) on 16 vCPUs, summing to 48 min.", "r²SCAN+rVV10 single point, 4 runs (18 atoms): from 30 s (36 k-points) to 36 s (30 k-points) on 4 vCPUs (Intel Xeon), summing to 2.1 min.", "r²SCAN+rVV10 single point with band energies, 2 runs (cell with vacuum): 3.1 min (54 atoms, 12 k-points, bands at 21 k-points) and 14 min (162 atoms, 6 k-points, bands at 9 k-points) on 16 vCPUs (Intel Xeon).", "r²SCAN+rVV10 single point with band energies, 2 runs (18 atoms, bands at 1 k-point): 9 s (20 k-points) and 36 s (60 k-points) on 4 vCPUs.", "HSE06 single point with band energies (18 atoms, 60 k-points, bands at 1 k-point): 31 s on 32 vCPUs (Intel Xeon).", "HSE06 single point (108 atoms, 2 k-points, cell with vacuum): 5.7 min on 16 vCPUs (Intel Xeon).", "Together these used 26 vCPU-hours.", "These runs were for 8 cuts of its faces together."]}}